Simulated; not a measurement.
{"formula": "La2MgMnC", "space_group": "P4/mmm", "property": "magnetocrystalline anisotropy and orbital moments", "method": {"name": "r²SCAN with spin–orbit coupling, in the projected form, by second variation, summed by tetrahedra", "program": "dft", "known_error": "On 20 ferromagnetic metals in our tests, given their measured structures and orders, it had the measured easy direction for 16 and the anisotropy constant within a factor of two for 10, but another order can reverse its sign. r²SCAN has no unique form for spins that can tilt. On 60 random magnets with small cells, in the DFT code but with smearing, older PAW data and coarser k-meshes, the spin–orbit part in its multicollinear form, which we trust less, differed from the projected form's by a median of 21%, and had the other sign for 6. In the projected form, second variation came within 10% of self-consistent runs for 56 of the 58 of those that had both."}, "notes": ["The anisotropy is for 0 K, and includes the dipolar energy. We haven't tested the orbital moments against measurements.", "The remaining notes are on the crystal's structure and ground state.", "r²SCAN can give a metal moments that are too large, or that the real one lacks, and can choose the wrong order."], "caution": "Some of these results are doubtful; see the notes after them.", "structure": {"cell": {"a": 5.516, "c": 3.894}, "sites": [["La", "2e", 0, 0.5, 0.5], ["Mg", "1a", 0, 0, 0], ["Mn", "1c", 0.5, 0.5, 0], ["C", "1d", 0.5, 0.5, 0.5]], "relaxed_in": "r²SCAN", "starting_structure": "a calculated one from the Alexandria database"}, "values": {"anisotropy_constant_MJ_per_m3": 0.047, "anisotropy_energy_meV_per_magnetic_atom": 0.035, "easy_axis": "c", "direction_is_clear_of_the_k_point_error": true, "orbital_moments_μB": {"spins along c": {"Mn": -0.004, "C": -0.001}, "spins along a": {"Mn": -0.001, "C": -0.002}}}, "ground_state": {"method": "r²SCAN", "program": "dft", "energy_above_hull_meV_per_atom": 45, "magnetic_order": "antiferromagnetic"}, "notes_on_the_results": {"notes": ["In the calculated order, spins are parallel out to 3.89 Å, and opposed in all of the Mn–Mn pairs at 5.52 Å and in all at 6.75 Å. The real crystal's pattern can be another.", "Spin–orbit coupling is added to the collinear state by second variation. In r²SCAN the spin moments within atomic spheres are Mn ±2.94, C ±0.28 μB.", "The easy axis is c. Spins at right angles to it, along a, cost 0.0348 meV per magnetic atom more, so K = 0.047 MJ/m³, to within about 0.005 from the k-points and how they are summed.", "In meV per magnetic atom, the energy along a less that along c is made of +0.0345 from spin–orbit coupling in second variation with smearing, −0.0032 from removing the smearing and +0.0035 from the dipolar fields between the atoms (without a sample's shape). Half the change in each element's spin–orbit energy is La +0.2605, Mg −0.0055, Mn −0.2264, C +0.0047. That splits what two elements cause together equally between them, and would add up to the first part if second order were exact.", "Orbital moments are means over a site's atoms, projected on orthogonalised (Löwdin) atomic orbitals, in second variation, and positive where parallel to the atom's spin.", "The elements' parts nearly cancel, so second variation may be far off a self-consistent result.", "The dipolar part is summed over the spin density of the run without spin–orbit coupling. It leaves out each atom's field on itself, taking an atom to be all the points that lie nearest to it. With touching spheres as the atoms, it would be −0.0258 meV per magnetic atom, in place of +0.0035.", "In its projected form, r²SCAN sees the spin density only along the direction that is being tested, so a tilt of the spins away from that direction has no exchange field.", "The finest k-mesh has 2,000 points. The directions' energies are summed on it by tetrahedra, which have no smearing but converge more slowly with the k-mesh. The density, the spin and orbital moments and the elements' shares have a Gaussian smearing of 0.1 eV. The PAW data and the cutoff, of 528 eV, are the defaults of the DFT code."]}, "run_times": {"this_property": ["r²SCAN single point (10 atoms, 250 k-points, spin-polarised): 28 s on 4 vCPUs (Intel Xeon).", "NumPy and SciPy, dipolar sum over the spin density: 6 s on 4 vCPUs (Intel Xeon).", "r²SCAN single point with force-theorem magnetic anisotropy, continued from the converged state (10 atoms, 250 k-points, 2,000-point k-mesh for the non-self-consistent bands, spin-polarised): 5.4 min on 4 vCPUs (Intel Xeon).", "Together these used 24 vCPU-minutes."]}}